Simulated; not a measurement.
{"formula": "Tl2AgBr2Cl2", "space_group": "Pmm2", "property": "refractive index and optical absorption", "method": {"name": "r²SCAN+rVV10 by independent particles, moved to HSE06's gap, without excitons, local fields, phonons or spin–orbit coupling", "program": "dft", "known_error": "We have no test on magnets, and in our tests on 54 other crystals with direct gaps over 1.2 eV, it missed the refractive index measured below the gap by 3% on average."}, "notes": ["The onsets share the error of HSE06's gap. We have no test on such magnets, and in our tests on 44 magnetic insulators of 3d metals HSE06 missed the measured gap by 0.7 eV on average.", "The remaining notes are on the crystal's structure and ground state.", "r²SCAN+rVV10 can choose the wrong magnetic order, or give one to a crystal that really has none."], "caution": "Some of these results are doubtful; see the notes after them.", "structure": {"cell": {"a": 4.109, "b": 7.363, "c": 7.381}, "sites": [["Tl", "1a", 0, 0, 0], ["Tl", "1b", 0, 0.5, 0.4622], ["Ag", "1c", 0.5, 0, 0.4854], ["Br", "2h", 0.5, 0.2468, 0.73], ["Cl", "2h", 0.5, 0.2352, 0.2486]], "relaxed_in": "r²SCAN+rVV10", "starting_structure": "a calculated one from the Open Quantum Materials Database"}, "values": {"refractive_index_at_long_wavelengths": 2.58, "electronic_permittivity": 6.64, "refractive_index_at_589_nm": 2.01, "refractive_index_at_589_nm_by_polarisation": {"along a": 2.03, "along b": 2.09, "along c": 1.97}, "birefringence_at_long_wavelengths": 0.933, "birefringence_at_589_nm": 0.128, "abbe_number": null, "onset_of_direct_absorption_at_1_per_μm_eV": 1.04, "onset_above_band_gap_eV": 0.13, "onset_of_direct_absorption_at_10_per_μm_eV": 1.07, "direct_absorption_at_589_nm_per_μm": 7.6, "efficiency_of_an_ideal_solar_cell_0.5_μm_thick_by_direct_absorption_percent": 25.4}, "ground_state": {"method": "r²SCAN+rVV10", "program": "dft", "energy_above_hull_meV_per_atom": 78, "magnetic_order": "antiferromagnetic"}, "notes_on_the_results": {"notes": ["Every transition is moved up by 0.53 eV, which makes the least direct gap 1.01 eV, as in HSE06. The band gap in HSE06 is 0.91 eV, and without phonons nothing is absorbed between the two.", "The transition across r²SCAN+rVV10's least direct gap is weak: its Kane energy 2|p|²/m is 0.02 eV, as a mean over polarisations (0.00 along a, 0.05 along b and 0.00 along c). No transition at that point up to 3.0 eV higher has a mean Kane energy of 1 eV. But absorption is strong just above that gap, so the transition across the least direct gap doesn't describe the edge.", "The polarisations' onsets lie close together: their spread, from where one reaches 1 per μm to where all do, is 0.04 eV.", "Up to 8 eV, the mean ε₂, smoothed by 0.1 eV, has 5 peaks, of which the lowest in energy and the most prominent are 12 at 1.1 eV, 2.6 at 2.6 eV, 2.7 at 3.7 eV and 6.6 at 6.1 eV.", "Light of 589 nm lies above the direct gap, so the index there is the real part of a complex one, which we haven't tested and which can change fast with the wavelength. The mean index rises by 0.2959 from 656 to 486 nm, for an Abbe number of 3.4, which doesn't count, since the crystal absorbs at or near those wavelengths.", "Sunlight (AM1.5G) offers 52.1 mA/cm² above the band gap of 0.91 eV, of which a film 500 nm thick on a mirror, with no reflection at its front, absorbs 44.5 by direct transitions. With only the radiative loss of a perfect absorber with that gap, a film's efficiency would be 25.4%. That is as uncertain as the absorption near the edge.", "The shift exceeds the gap that it corrects, so the strength of the absorption near the edge is uncertain. Where that absorption is strong, the index is uncertain too, even at long wavelengths. In a magnet one shift for all transitions is crude, and those within an ion's own shell, which colour many such crystals, are missing. If p, d or f levels of Tl form a band edge, spin–orbit coupling mixes them, which can brighten a weak or forbidden transition, though not one that parity forbids.", "The remaining notes are on the crystal's structure and ground state.", "In r²SCAN+rVV10, a gap as narrow as this crystal's is often half the real one, or less."]}, "run_times": {"this_property": ["HSE06 single point with band energies (14 atoms, 3×3×3 k-mesh, bands at 7 k-points, spin-polarised): 80 s on 16 vCPUs (Intel Xeon).", "PBEsol+U single point (14 atoms, 9 k-points, spin-polarised): 6 s on 4 vCPUs (AMD EPYC).", "HSE06 single point (14 atoms, 3×3×3 k-mesh, spin-polarised): 35 s on 16 vCPUs (Intel Xeon).", "r²SCAN+rVV10 single point with independent-particle optics (14 atoms, 96 k-points, 48-point k-mesh for the optics, 151 bands, k·p interpolation between the k-points, spin-polarised): 89 s on 16 vCPUs (Intel Xeon).", "r²SCAN+rVV10 single point with independent-particle optics (14 atoms, 96 k-points, 1 k-point for the optics, 19 empty bands, spin-polarised): 44 s on 16 vCPUs (Intel Xeon).", "Together these used 67 vCPU-minutes."]}}